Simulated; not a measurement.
{"formula": "Al8Si", "space_group": "I4/mmm", "property": "surface energy and work function", "of": {"face": "(1 1 0)", "termination": "3 Al, with Al2Si at 1.97 Å beneath it as cut"}, "method": {"name": "r²SCAN on a slab", "program": "dft", "known_error": "In our r²SCAN tests, work functions were 0.2 eV too low on average and up to 0.7 (37 faces of 16 crystals), and five elements' mean surface energies within 21% of measurement; compounds' are untested."}, "notes": ["The surface stress is rough: in our test on one face of a metal, it went from 0.8 to 1.9 N/m with the mesh and the thickness.", "The cut breaks 50.7 Al–Al (2.81 to 2.82 Å) bonds per nm², for the two new faces together.", "The slab is bare and stoichiometric. A learned potential (PET-OMat) chose its cut and starting positions, from which r²SCAN relaxed it. A reconstruction may have been missed, and no other thickness was tried."], "caution": "Some of these results are doubtful; see the notes after them.", "structure": {"cell": {"a": 8.403, "c": 3.987}, "sites": [["Al", "8h", 0.3341, 0.3341, 0], ["Al", "8i", 0.3322, 0, 0], ["Si", "2a", 0, 0, 0]], "relaxed_in": "r²SCAN", "starting_structure": "a calculated one from the Alexandria database", "slab": {"atoms": 27, "thickness_A": 17.8, "surface_cell": {"a": 3.99, "b": 6.27, "gamma": 71.5}}}, "values": {"surface_energy_J_per_m2": 1.11, "work_function_eV": 4.34, "tensile_surface_stress_averaged_over_directions_N_per_m": 1.7, "outer_atoms_move_out_from_slab_middle_A": {"Al": 0.06}}, "ground_state": {"method": "r²SCAN", "program": "dft", "energy_above_hull_meV_per_atom": 64, "magnetic_order": "none"}, "notes_on_the_results": {"notes": ["The crystal itself has a stress across the face that comes to 0.4 N/m, so the surface stress may be off by about as much.", "Another cut of this face gives 1.01 J/m², as the mean of its two sides."]}, "run_times": {"this_property": ["The learned potential PET-OMat, first guess at the structure, which DFT may not use (9 atoms): 7 s on 4 vCPUs (AMD EPYC).", "The learned potential PET-OMat, screening and relaxations of candidate slabs, 3 runs (at most 112 atoms): from 53 s (1 face) to 3.9 min (13 faces) on 16 vCPUs (AMD EPYC), summing to 6.2 min.", "r²SCAN relaxation in a fixed cell, 5 runs (cell with vacuum): from 16 s (45 atoms, 25 k-points, 4 steps) to 34 s (54 atoms, 25 k-points, 5 steps) on 16 vCPUs (AMD EPYC), summing to 1.9 min.", "r²SCAN single point, 6 runs: from 16 s (27 atoms, 98 k-points, cell with vacuum) to 33 s (54 atoms, 49 k-points, cell with vacuum) on 16 vCPUs (AMD EPYC), summing to 2.3 min.", "r²SCAN single point, 3 runs (9 atoms): from 22 s (1,421 k-points) to 38 s (1,568 k-points) on 4 vCPUs (AMD EPYC), summing to 94 s.", "Together these used 2.9 vCPU-hours.", "These runs were for 5 cuts of its faces together."]}}